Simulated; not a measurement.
{"formula": "TiO2", "space_group": "I4_1/amd", "property": "shifts of the vibrations at Γ with pressure", "method": {"name": "harmonic modes at Γ, from force constants by perturbation theory in r²SCAN, in cells with 2% less and more volume, with the shape and atoms relaxed", "program": "The DFT code, with our own scripts for the modes and their slopes", "known_error": "In our tests on 14 insulators without moments, half of 62 measured slopes, all under 10 cm⁻¹ per GPa, were met within 0.4, and nine in ten within 1.1."}, "notes": ["A Grüneisen parameter is −d ln ν/d ln V, and a slope is that times the frequency over the bulk modulus, both at zero pressure and 0 K.", "In our tests, two codes' Grüneisen parameters differed by up to 0.15 for lines above 170 cm⁻¹, and mostly by up to 0.4 for those from 90 to 150, and none under 90 was compared. For a line near 90 cm⁻¹ that pressure softens fast, they were −5.9 and −4.4.", "Polar modes are taken at their transverse frequencies.", "The remaining notes are on the crystal's structure and ground state.", "The gap in r²SCAN is typically 20 to 30% too narrow, by our tests."], "values": {"highest_mode_slope_cm-1_per_GPa": 3.9, "highest_mode_gruneisen_parameter": 1.18, "least_gruneisen_parameter_of_modes_from_50_cm-1": -1.08, "modes": [{"frequency_cm-1": 137, "symmetry": "Eg", "allowed_in": "Raman", "gruneisen_parameter": 4.9, "slope_cm-1_per_GPa": 3.6, "kinetic_energy_and_motion": "Ti 100%"}, {"frequency_cm-1": 184, "symmetry": "Eg", "allowed_in": "Raman", "gruneisen_parameter": -1.08, "slope_cm-1_per_GPa": -1.0, "kinetic_energy_and_motion": "O 100%"}, {"frequency_cm-1": 238, "symmetry": "Eu", "allowed_in": "infrared", "gruneisen_parameter": 2.13, "slope_cm-1_per_GPa": 2.7, "kinetic_energy_and_motion": "O 61%, Ti 39%"}, {"frequency_cm-1": 336, "symmetry": "A2u", "allowed_in": "infrared", "gruneisen_parameter": 2.15, "slope_cm-1_per_GPa": 3.8, "kinetic_energy_and_motion": "O 60%, Ti 40%; stretches Ti–O"}, {"frequency_cm-1": 384, "symmetry": "B1g", "allowed_in": "Raman", "gruneisen_parameter": 1.48, "slope_cm-1_per_GPa": 3.0, "kinetic_energy_and_motion": "Ti 98%"}, {"frequency_cm-1": 424, "symmetry": "Eu", "allowed_in": "infrared", "gruneisen_parameter": 2.69, "slope_cm-1_per_GPa": 6.0, "kinetic_energy_and_motion": "O 98%; stretches Ti–O"}, {"frequency_cm-1": 505, "symmetry": "B1g", "allowed_in": "Raman", "gruneisen_parameter": 0.97, "slope_cm-1_per_GPa": 2.6, "kinetic_energy_and_motion": "O 98%"}, {"frequency_cm-1": 522, "symmetry": "A1g", "allowed_in": "Raman", "gruneisen_parameter": 0.9, "slope_cm-1_per_GPa": 2.5, "kinetic_energy_and_motion": "O 100%"}, {"frequency_cm-1": 547, "symmetry": "B2u", "allowed_in": "neither Raman nor infrared", "gruneisen_parameter": 0.93, "slope_cm-1_per_GPa": 2.7, "kinetic_energy_and_motion": "O 100%"}, {"frequency_cm-1": 631, "symmetry": "Eg", "allowed_in": "Raman", "gruneisen_parameter": 1.18, "slope_cm-1_per_GPa": 3.9, "kinetic_energy_and_motion": "O 100%; stretches Ti–O"}], "bulk_modulus_GPa": 190, "percent_change_of_axes_for_1_percent_of_volume": {"a": 0.17, "c": 0.66}}, "measured": ["The measured highest Raman-active phonon that isn't an LO mode is 639 cm⁻¹, by Raman spectroscopy, on a powder (Li et al., Nature Communications, 2023).", "A measured frequency includes anharmonicity, which a harmonic one leaves out, and a mode that the measurement doesn't see can lie higher.", "Measured: bulk modulus 183 GPa (anatase).", "Measured: bulk modulus 179 GPa (anatase, K' refined as 4.5, high-pressure X-ray diffraction).", "Measured: bulk modulus 190 GPa (anatase, 298 K, isothermal)."], "structure": {"origin_choice": 2, "cell": {"a": 3.778, "c": 9.584}, "sites": [["Ti", "4a", 0, 0.75, 0.125], ["O", "8e", 0, 0.25, 0.0823]], "relaxed_in": "r²SCAN", "starting_structure": "a measured one from the Crystallography Open Database"}, "ground_state": {"method": "r²SCAN", "program": "dft", "energy_above_hull_meV_per_atom": 0, "magnetic_order": "none"}, "notes_on_the_results": {"notes": ["A separate calculation of its harmonic spectrum, by frozen waves, found no imaginary mode at its own wavevectors."]}, "run_times": {"this_property": ["r²SCAN relaxation in a fixed cell, 7 runs (6 atoms, 576 k-points): from 9 s (1 step) to 20 s (4 steps) on 4 vCPUs, summing to 99 s.", "r²SCAN DFPT Γ-point phonons with their ground state, 3 runs (6 atoms, 200 k-points): 31 to 77 s each on 4 vCPUs (AMD EPYC), summing to 2.9 min.", "Together these used 18 vCPU-minutes."]}}